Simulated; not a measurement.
{"property": "hyperfine couplings of a paramagnetic defect, as ESR and ENDOR would see them", "host": "β-Ga₂O₃", "formula": "Ga2O3", "defect": "Be on a site of Ga next to Cl on a site of O", "symbol": "Be_Ga–Cl_O", "charge": 1, "spin_S": "1/2", "lies_on": "site 1 of Ga's 2 kinds (4 O at a mean 1.84 Å in the crystal) and site 1 of O's 3 kinds (3 Ga at a mean 1.91 Å in the crystal)", "method": "Every coupling is calculated by DFT, and not measured, in the plane-wave PAW program VASP 6.6.1 (a patched build), with the tensors as in Szász, Hornos, Marsman and Gali (Phys. Rev. B 88, 075202). Each is under its method's name: the screened hybrid HSE06; DD-PBE0, an unscreened hybrid with a share of 1/ε∞ = 0.265 of exact exchange (with ε∞ from r²SCAN in our DFT code); the meta-GGA r²SCAN; or the GGA PBEsol. With less exact exchange a trapped carrier tends to spread further. The cell has 170 sites, on r²SCAN's lattice from our DFT code, with the Γ point alone, a cutoff of 405 eV and the PAW files Be_sv, Cl_GW, Ga_d_GW and O. The starting structure and the spin came from an earlier search over sites, shapes and spins, in r²SCAN and HSE06 in our DFT code. HSE06 relaxed it at that spin, aiming at forces under 0.05 eV/Å. Each method was then made self-consistent at that one structure and spin, from HSE06's orbitals. The contact term includes VASP's perturbative term for the core's polarisation at O, which VASP finds with a GGA's potential in every method. It leaves out the frozen core's polarisation at Cl and Ga. The calculation is scalar-relativistic, with no spin–orbit coupling, and so has no g shift and no orbital term. It has no vibrations either. Nuclear spins, moments and abundances are from EasySpin's table, after Stone (IAEA INDC(NDS)-0658 and 0650).", "lab_check": "For nuclei other than transition-metal guests' own, the method passed its check against 73 measured couplings of 45 centres: HSE06's median error in a coupling's size was 7%, with 65 within 30%. DD-PBE0's was 7%, r²SCAN's 10% and PBEsol's 19%. HSE06's median error in 16 measured quadrupole couplings' sizes was 8%, and 58 of 71 centres had the point group of their source's model. Signs weren't checked, and many of the measured values were read from abstracts or from others' tables. Another 8 measured centres have no finished calculation.", "known_error": "In tests in HSE06 on a few centres, the largest coupling of the atom with the most spin changed by up to 7% in a cell twice as large (5 centres, in SiC, AlN, Si₃N₄ and HfO₂), by up to 3% with a higher cutoff and finer grids (9 centres), and by under 1% when relaxed further (10). In the first two of those tests, weaker couplings changed by up to 11% and 6%. All of those were at the Γ point. For five more centres in smaller cells of InGaZnO₄, In₂O₃ and ZnO, three of them at a mean-value point, the higher cutoff and finer grids changed none by over 4%. In narrower gaps the spin reaches further, and the errors are larger: for Se⁺ in Si, in PBEsol, 512 sites on a mesh changed the nearest Si's coupling by about 20%, and a weaker one by over a factor of two. Each PAW file was tested on a few small radicals or free ions, against all-electron X2C in PySCF in the same functional, with the coupling's operator by our own code. Each isotope below has VASP's error in a for the worst test with s-like spin, and for the worst with pure p or d spin, whose a comes from polarisation alone, where there was such a test. Those errors are percentages of the all-electron HSE06 value, and a positive one lies on the side away from zero. With p or d spin, much of r²SCAN's and PBEsol's difference from HSE06 in a is this error in the core's treatment, so b and the atoms' spins compare the functionals more fairly. The field gradients weren't tested in that way. Quadrupole couplings of B, Zn, Ga, Ge and In may be somewhat off. Searching 61 defects again, with three times the random moves, found a lower state at 7 of their 183 stable charges (4%).", "definitions": "Couplings are for H = S·A·I, with the state's whole spin S, and include the sign of the isotope's magnetic moment. The isotropic part a is the contact term. The axial part b is half of the dipolar principal value of largest size, so an axial tensor has a + 2b along its axis and a − b across it. At g = 2, 28.0 MHz splits a line by 1 mT. Vzz is the electric field gradient's principal value of largest size, and η is |Vxx − Vyy|/|Vzz|. In the methods other than HSE06, b and Vzz are from the principal values whose axes lie nearest to HSE06's. An atom's spin is the net spin, in electrons, of all the space that is nearer to it than to any other atom, so a vacancy's is shared among its neighbours. The parts by angular momentum are those within its PAW sphere, which misses much of a diffuse orbital and can take in some of a neighbour's. Places are in Å from the defect's middle. They and the axes are in the Cartesian frame of the primitive cell below. A small v is a vacancy.", "notes": ["A list of an atom's neighbours stops at twelve, so more can lie within its range of lengths.", "The quadrupole coupling of Be may be somewhat too large, through its PAW file.", "In r²SCAN the a of Be is a little rough. "], "structure_in_HSE06": {"in_words": "One Cl lies 0.36 Å from a 3-fold site of O, with 1 Be at 2.15 Å, 2 Ga at 2.36 to 2.40 Å and 9 O at 2.85 to 3.04 Å. One Be lies 0.56 Å from a 4-fold site of Ga, with 3 O at 1.57 to 1.68 Å and 1 Cl at 2.15 Å. Those two atoms are 2.15 Å apart.", "atoms_as_element_x_y_z_spin": ["Cl -0.37 -0.06 -1.01 0.02", "Be 0.37 0.06 1.01 -0.01", "O 1.23 1.37 0.88 0.00", "O -0.99 -0.01 1.83 0.00", "O 1.17 -1.41 1.03 0.64", "Ga 0.23 -1.68 -2.62 0.00", "Ga 0.23 1.62 -2.61 0.00", "O 0.77 -1.55 3.30 0.32"]}, "spin_on_all_atoms_by_element": {"HSE06": {"Be": -0.01, "Cl": 0.02, "Ga": -0.02, "O": 1.01}, "DD-PBE0": {"Be": -0.01, "Cl": 0.02, "Ga": -0.02, "O": 1.01}, "r²SCAN": {"Be": -0.01, "Cl": 0.03, "Ga": -0.02, "O": 1.0}, "PBEsol": {"Be": 0.0, "Cl": 0.04, "Ga": -0.02, "O": 0.98}}, "isotopes": {"³⁵Cl": {"I": "3/2", "γ/2π_MHz/T": 4.177, "Q_barn": -0.0817, "natural_abundance_percent": 75.78, "tests_on_radicals": {"with s-like spin": {"all_electron_a_in_HSE06_MHz": 75.1, "VASP's_error_percent": {"HSE06": 2, "r²SCAN": -10, "PBEsol": 9}}, "with pure p spin": {"all_electron_a_in_HSE06_MHz": -17.0, "VASP's_error_percent": {"HSE06": -28, "r²SCAN": 82, "PBEsol": -97}}, "VASP's_error_in_b_in_HSE06_percent": 0}}, "⁹Be": {"I": "3/2", "γ/2π_MHz/T": -5.983, "Q_barn": 0.0529, "natural_abundance_percent": 100.0, "tests_on_radicals": {"with s-like spin": {"all_electron_a_in_HSE06_MHz": -180, "VASP's_error_percent": {"HSE06": 0, "r²SCAN": -8, "PBEsol": 1}}, "VASP's_error_in_b_in_HSE06_percent": -4}}, "¹⁷O": {"I": "5/2", "γ/2π_MHz/T": -5.774, "Q_barn": -0.0256, "natural_abundance_percent": 0.038, "tests_on_radicals": {"with s-like spin": {"all_electron_a_in_HSE06_MHz": -275, "VASP's_error_percent": {"HSE06": 3, "r²SCAN": 15, "PBEsol": 6}}, "with pure p spin": {"all_electron_a_in_HSE06_MHz": -58.8, "VASP's_error_percent": {"HSE06": 5, "r²SCAN": 69, "PBEsol": 19}}, "VASP's_error_in_b_in_HSE06_percent": 2}}, "⁶⁹Ga": {"I": "3/2", "γ/2π_MHz/T": 10.248, "Q_barn": 0.171, "natural_abundance_percent": 60.108, "tests_on_radicals": {"with s-like spin": {"all_electron_a_in_HSE06_MHz": 1783, "VASP's_error_percent": {"HSE06": -1, "r²SCAN": -3, "PBEsol": 0}}, "with pure p spin": {"all_electron_a_in_HSE06_MHz": -310, "VASP's_error_percent": {"HSE06": 22, "r²SCAN": 31, "PBEsol": 5}}, "VASP's_error_in_b_in_HSE06_percent": -2}}}, "about_the_shells": "No symmetry was imposed on the runs. The approximate point group has those of the crystal's operations that keep the nearby atoms within 0.07 Å (0.2 Å in a flexible network, if its bonds match), and the main spins and their couplings within 15%, in HSE06 or on a mesh if one was run. Spins and tensors are averaged over it, since the supercell and its k-point often have less symmetry than the defect. Where they split like nuclei by more than that, the group found is too low. A shell is the nuclei of one element that lie about as far from the defect's middle and whose principal values match within about 5% of the largest, by symmetry or by chance. Its values are their mean, and its place, neighbours and axis are those of one of them. Only the defect's own atoms, those with the most spin and the most strongly coupled are given, and none that lies nearly as close to the defect's image in the next cell. The values are for one frozen structure, whose spin can be gathered on fewer atoms than ESR finds. A real centre that hops or tunnels between like distortions shows their average, and one on another of the host's sites may differ.", "approximate_point_group": "C1", "shells": [{"nucleus": "³⁵Cl", "count": 1, "role": "the defect's own", "place_Å": "-0.37 -0.06 -1.01", "from_the_nearest_atom_with_the_most_spin_Å": 2.89, "neighbours": "1 Be at 2.15 Å and 2 Ga at 2.36 to 2.40 Å", "spin_on_each_atom": {"HSE06": 0.022, "DD-PBE0": 0.021, "r²SCAN": 0.026, "PBEsol": 0.035}, "spin_in_its_sphere_in_HSE06": {"s": 0.001, "p": 0.019}, "isotropic_a_MHz": {"HSE06": 3.36, "DD-PBE0": 3.43, "r²SCAN": 4.1, "PBEsol": 3.25}, "axial_b_MHz": {"HSE06": 4.83, "DD-PBE0": 4.7, "r²SCAN": 5.64, "PBEsol": 7.13}, "principal_values_in_HSE06_MHz": [13.0, -1.5, -1.43], "axis_of_b_in_HSE06": "0.65 -0.43 0.63", "quadrupole_coupling_eQVzz/h_MHz": {"HSE06": 16.0, "DD-PBE0": 15.9, "r²SCAN": 15.4, "PBEsol": 15.6}, "η_in_HSE06": 0.56}, {"nucleus": "⁹Be", "count": 1, "role": "the defect's own", "place_Å": "0.37 0.06 1.01", "from_the_nearest_atom_with_the_most_spin_Å": 1.68, "neighbours": "3 O at 1.57 to 1.68 Å and 1 Cl at 2.15 Å", "spin_on_each_atom": {"HSE06": -0.007, "DD-PBE0": -0.008, "r²SCAN": -0.007, "PBEsol": -0.004}, "spin_in_its_sphere_in_HSE06": {"s": -0.002, "p": -0.006}, "isotropic_a_MHz": {"HSE06": 2.97, "DD-PBE0": 2.99, "r²SCAN": 2.92, "PBEsol": 2.12}, "axial_b_MHz": {"HSE06": -1.13, "DD-PBE0": -1.14, "r²SCAN": -0.99, "PBEsol": -0.84}, "principal_values_in_HSE06_MHz": [4.36, 3.83, 0.71], "axis_of_b_in_HSE06": "-0.47 0.88 -0.06", "quadrupole_coupling_eQVzz/h_MHz": {"HSE06": 1.44, "DD-PBE0": 1.44, "r²SCAN": 1.4, "PBEsol": 1.4}, "η_in_HSE06": 0.78}, {"nucleus": "¹⁷O", "count": 1, "role": "the one with the most spin in HSE06", "place_Å": "1.17 -1.41 1.03", "neighbours": "1 Be at 1.68 Å and 2 Ga at 1.94 to 2.10 Å", "spin_on_each_atom": {"HSE06": 0.638, "DD-PBE0": 0.649, "r²SCAN": 0.57, "PBEsol": 0.484}, "spin_in_its_sphere_in_HSE06": {"s": 0.013, "p": 0.537}, "isotropic_a_MHz": {"HSE06": -71.8, "DD-PBE0": -73.1, "r²SCAN": -94.9, "PBEsol": -38.9}, "core's_part_of_a_in_HSE06_MHz": 87.3, "axial_b_MHz": {"HSE06": -101, "DD-PBE0": -103, "r²SCAN": -91.0, "PBEsol": -75.4}, "principal_values_in_HSE06_MHz": [-275, 30.5, 28.9], "axis_of_b_in_HSE06": "-0.16 -0.16 0.97", "quadrupole_coupling_eQVzz/h_MHz": {"HSE06": -7.98, "DD-PBE0": -8.24, "r²SCAN": -6.38, "PBEsol": -4.21}, "η_in_HSE06": 0.29}, {"nucleus": "¹⁷O", "count": 1, "place_Å": "0.77 -1.55 3.30", "from_the_nearest_atom_with_the_most_spin_Å": 2.31, "neighbours": "3 Ga at 1.88 to 2.03 Å", "spin_on_each_atom": {"HSE06": 0.322, "DD-PBE0": 0.317, "r²SCAN": 0.332, "PBEsol": 0.319}, "spin_in_its_sphere_in_HSE06": {"s": 0.01, "p": 0.28}, "isotropic_a_MHz": {"HSE06": -67.4, "DD-PBE0": -68.3, "r²SCAN": -75.1, "PBEsol": -42.6}, "core's_part_of_a_in_HSE06_MHz": 46.1, "axial_b_MHz": {"HSE06": -53.8, "DD-PBE0": -53.1, "r²SCAN": -54.6, "PBEsol": -50.6}, "principal_values_in_HSE06_MHz": [-175, -13.7, -13.5], "axis_of_b_in_HSE06": "-0.23 -0.02 0.97", "quadrupole_coupling_eQVzz/h_MHz": {"HSE06": -1.12, "DD-PBE0": -1.06, "r²SCAN": -1.14, "PBEsol": -0.65}, "η_in_HSE06": 0.62}, {"nucleus": "⁶⁹Ga", "count": 1, "place_Å": "0.24 -3.02 0.47", "from_the_nearest_atom_with_the_most_spin_Å": 1.94, "neighbours": "4 O at 1.82 to 1.94 Å", "spin_on_each_atom": {"HSE06": -0.006, "DD-PBE0": -0.006, "r²SCAN": -0.006, "PBEsol": -0.003}, "spin_in_its_sphere_in_HSE06": {"s": -0.003, "p": -0.007, "d": 0.003}, "isotropic_a_MHz": {"HSE06": -57.9, "DD-PBE0": -57.8, "r²SCAN": -60.3, "PBEsol": -49.8}, "axial_b_MHz": {"HSE06": 1.01, "DD-PBE0": 1.02, "r²SCAN": 1.23, "PBEsol": 1.24}, "principal_values_in_HSE06_MHz": [-59.8, -58.0, -55.9], "quadrupole_coupling_eQVzz/h_MHz": {"HSE06": 29.8, "DD-PBE0": 30.1, "r²SCAN": 27.3, "PBEsol": 25.5}, "η_in_HSE06": 0.97}, {"nucleus": "⁶⁹Ga", "count": 1, "place_Å": "1.72 -3.10 3.78", "from_the_nearest_atom_with_the_most_spin_Å": 3.27, "neighbours": "4 O at 1.82 to 1.88 Å", "spin_on_each_atom": {"HSE06": -0.003, "DD-PBE0": -0.003, "r²SCAN": -0.003, "PBEsol": -0.001}, "spin_in_its_sphere_in_HSE06": {"s": -0.002, "p": -0.004, "d": 0.002}, "isotropic_a_MHz": {"HSE06": -35.1, "DD-PBE0": -34.6, "r²SCAN": -40.6, "PBEsol": -33.1}, "axial_b_MHz": {"HSE06": 0.54, "DD-PBE0": 0.54, "r²SCAN": 0.74, "PBEsol": 0.78}, "principal_values_in_HSE06_MHz": [-36.1, -35.3, -34.1], "axis_of_b_in_HSE06": "-0.27 -0.08 0.96", "quadrupole_coupling_eQVzz/h_MHz": {"HSE06": 24.2, "DD-PBE0": 24.2, "r²SCAN": 23.4, "PBEsol": 23.0}, "η_in_HSE06": 0.77}, {"nucleus": "⁶⁹Ga", "count": 1, "place_Å": "1.74 0.00 3.80", "from_the_nearest_atom_with_the_most_spin_Å": 3.16, "neighbours": "4 O at 1.81 to 1.89 Å", "spin_on_each_atom": {"HSE06": -0.003, "DD-PBE0": -0.003, "r²SCAN": -0.003, "PBEsol": -0.002}, "spin_in_its_sphere_in_HSE06": {"s": -0.002, "p": -0.004, "d": 0.001}, "isotropic_a_MHz": {"HSE06": -34.0, "DD-PBE0": -33.6, "r²SCAN": -39.4, "PBEsol": -33.3}, "axial_b_MHz": {"HSE06": 0.59, "DD-PBE0": 0.59, "r²SCAN": 0.82, "PBEsol": 0.89}, "principal_values_in_HSE06_MHz": [-35.0, -34.3, -32.9], "axis_of_b_in_HSE06": "-0.20 0.11 0.97", "quadrupole_coupling_eQVzz/h_MHz": {"HSE06": 25.0, "DD-PBE0": 25.0, "r²SCAN": 24.2, "PBEsol": 23.6}, "η_in_HSE06": 0.77}, {"nucleus": "⁶⁹Ga", "count": 1, "place_Å": "3.26 -1.54 1.13", "from_the_nearest_atom_with_the_most_spin_Å": 2.1, "neighbours": "6 O at 1.91 to 2.10 Å", "spin_on_each_atom": {"HSE06": -0.005, "DD-PBE0": -0.005, "r²SCAN": -0.005, "PBEsol": -0.004}, "spin_in_its_sphere_in_HSE06": {"s": -0.002, "p": -0.004}, "isotropic_a_MHz": {"HSE06": -33.0, "DD-PBE0": -32.8, "r²SCAN": -35.0, "PBEsol": -32.5}, "axial_b_MHz": {"HSE06": -0.4, "DD-PBE0": -0.41, "r²SCAN": -0.64, "PBEsol": -0.44}, "principal_values_in_HSE06_MHz": [-33.9, -32.9, -32.4], "axis_of_b_in_HSE06": "0.96 -0.15 0.23", "quadrupole_coupling_eQVzz/h_MHz": {"HSE06": 14.1, "DD-PBE0": 14.4, "r²SCAN": 12.4, "PBEsol": 10.9}, "η_in_HSE06": 0.96}], "agreement_between_methods": {"about": "Each is against HSE06. The overlap is 1 − Σ|s − s′|/Σ(|s| + |s′|) over all atoms, and is 1 where their spins are the same. The counts and the mean are over the shells above that have a principal value of 5 MHz or more in HSE06, and the mean is of the changes' sizes, in the principal value whose axis lies nearest to that of HSE06's largest. DD-PBE0 has nearly HSE06's share of exact exchange in this host, so their agreement is little test.", "DD-PBE0": {"overlap_of_the_atoms'_spins": 0.99, "shells_with_the_same_sign_of_a": "7 of 7", "same_strongest_shell": true, "mean_change_in_the_largest_principal_value_percent": 1}, "r²SCAN": {"overlap_of_the_atoms'_spins": 0.93, "shells_with_the_same_sign_of_a": "7 of 7", "same_strongest_shell": true, "mean_change_in_the_largest_principal_value_percent": 10}, "PBEsol": {"overlap_of_the_atoms'_spins": 0.85, "shells_with_the_same_sign_of_a": "7 of 7", "same_strongest_shell": true, "mean_change_in_the_largest_principal_value_percent": 15}}, "host_crystal": {"space_group": "C2/m", "primitive_cell_Å": ["0.0000 3.0398 0.0000", "-1.3888 0.0000 5.6410", "6.1283 -1.5199 0.0022"], "supercell_matrix": [[-2, -2, -1], [-4, 1, 0], [1, -1, -2]], "nearest_image_Å": 12.6}, "run_times": ["a rough start in PBEsol or PBEsol+U, an HSE06 relaxation, and the couplings in HSE06 and then in the three other methods, in VASP (170 atoms): 18,761 s on 32 vCPUs (AMD EPYC)."]}